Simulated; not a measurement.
{"formula": "RbLuSe2", "space_group": "P6_3/mmc", "property": "effective masses", "method": {"name": "r²SCAN+rVV10 without spin–orbit coupling or phonons, as the bare bands' conductivity masses, averaged over each edge's carriers at 300 K", "program": "The DFT code and BoltzTraP2 26.3.1", "known_error": "In our tests against HSE06 with spin–orbit coupling, r²SCAN's mean masses were 8% off for the electrons of 12 semiconductors and 13% off for the holes of nine, which were mostly too light."}, "notes": ["A carrier's mass is the harmonic mean over directions.", "The distance to the next band is the least at one k-point, among the states within 0.1 eV of the edge.", "Spin–orbit coupling splits a degenerate valence top, and can make the holes' density-of-states mass lighter.", "Values are capped at 50 mₑ. A heavier mass is only rough, and the interpolation's noise can make it far too light.", "The remaining notes are on the crystal's structure and ground state.", "The gap in r²SCAN+rVV10 is typically 20 to 30% too narrow, by our tests."], "structure": {"cell": {"a": 4.109, "c": 15.779}, "sites": [["Rb", "2c", "1/3", "2/3", 0.25], ["Lu", "2a", 0, 0, 0], ["Se", "4f", "1/3", "2/3", 0.5971]], "relaxed_in": "r²SCAN+rVV10", "starting_structure": "a calculated one from the Alexandria database"}, "values": {"electron_mass_mₑ": 0.5, "electron_masses_by_direction_mₑ": {"in the ab plane": 0.46, "along c": 0.63}, "electron_density_of_states_mass_mₑ": 1.3, "effective_density_of_conduction_states_at_300_K_per_cm3": 3.5e+19, "conduction_bottom_at": "M", "distance_to_the_next_conduction_band_eV": 0.23, "hole_mass_mₑ": 0.78, "hole_masses_by_direction_mₑ": {"in the ab plane": 0.52, "along c": "over 50"}, "hole_density_of_states_mass_mₑ": 2.7, "effective_density_of_valence_states_at_300_K_per_cm3": 1.1e+20, "valence_top_at": "Γ", "distance_to_the_next_valence_band_eV": 0.0}, "ground_state": {"method": "r²SCAN+rVV10", "program": "dft", "energy_above_hull_meV_per_atom": 0, "magnetic_order": "none"}, "notes_on_the_results": {"notes": ["Holes, whose edge lies at Γ: 0.52 mₑ in the ab plane and 99 along c, with a harmonic mean of 0.78. Their density-of-states mass, with all bands and valleys, is 2.68 mₑ. Two bands meet at the edge, to within 5 meV."]}, "run_times": {"this_property": ["r²SCAN+rVV10 single point with band energies (8 atoms, 72 k-points, bands at 28 k-points): 9 s on 4 vCPUs (Intel Xeon).", "r²SCAN+rVV10 single point with band energies, 5 runs (8 atoms, 72 k-points): from 4 s (bands at 179 k-points) to 18 s (bands at 320 k-points) on 16 vCPUs, summing to 66 s.", "BoltzTraP2, band interpolation and Boltzmann transport (8 atoms, 7 bands, 378 irreducible k-points): 33 s on 4 vCPUs (Intel Xeon).", "Together these used 20 vCPU-minutes."]}}